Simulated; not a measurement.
{"formula": "C12H24CaCl2N6O7", "space_group": "C2", "property": "spontaneous polarisation and its reversal", "method": {"name": "r²SCAN+rVV10, with a search for a non-polar structure from which the Berry phase could be followed, at 0 K", "program": "The DFT code, with our own scripts for that search", "known_error": "The search can miss a real ferroelectric, as in our tests it did NaNO₂, which reverses by turning its groups."}, "notes": ["The remaining notes are on the crystal's structure and ground state.", "The gap in r²SCAN+rVV10 is typically 20 to 30% too narrow, by our tests."], "structure": {"cell": {"a": 20.561, "b": 5.013, "c": 10.651, "beta": 115.81}, "sites": [["Ca", "2a", 0, 0.0121, 0], ["C", "4c", 0.0766, 0.517, 0.9199], ["C", "4c", 0.1001, 0.3854, 0.8168], ["C", "4c", 0.1806, 0.3201, 0.8939], ["C", "4c", 0.2122, 0.1959, 0.8061], ["C", "4c", 0.2255, 0.9084, 0.6684], ["C", "4c", 0.2278, 0.7715, 0.21], ["O", "2b", 0, 0.9851, 0.5], ["O", "4c", 0.064, 0.763, 0.9063], ["O", "4c", 0.0743, 0.3689, 0.0126], ["O", "4c", 0.0872, 0.9511, 0.2351], ["N", "4c", 0.0858, 0.5665, 0.6979], ["N", "4c", 0.1836, 0.9678, 0.7298], ["N", "4c", 0.2205, 0.5866, 0.2977], ["H", "4c", 0.0324, 0.1024, 0.4816], ["H", "4c", 0.0339, 0.6364, 0.6564], ["H", "4c", 0.0692, 0.2021, 0.7764], ["H", "4c", 0.0779, 0.8033, 0.2846], ["H", "4c", 0.0941, 0.1069, 0.2951], ["H", "4c", 0.0928, 0.4735, 0.6183], ["H", "4c", 0.1208, 0.7352, 0.7238], ["H", "4c", 0.1793, 0.5769, 0.3261], ["H", "4c", 0.1856, 0.1873, 0.9791], ["H", "4c", 0.1898, 0.9322, 0.1671], ["H", "4c", 0.2101, 0.5024, 0.9412], ["H", "4c", 0.2182, 0.7405, 0.6002], ["Cl", "4c", 0.0919, 0.4408, 0.4113]], "relaxed_in": "r²SCAN+rVV10", "starting_structure": "a measured one from the Crystallography Open Database"}, "values": {"spontaneous_polarisation_μC_per_cm2": null, "switching_barrier_upper_bound_meV_per_atom": null, "polar_well_depth_upper_bound_meV_per_atom": null, "ideal_switching_field_upper_bound_MV_per_cm": null}, "ground_state": {"method": "r²SCAN+rVV10", "program": "dft", "energy_above_hull_meV_per_atom": 126, "magnetic_order": "none"}, "notes_on_the_results": {"notes": ["No polarisation is given. It would be the change from a non-polar structure that lies halfway between the crystal and a copy with its whole polarisation reversed. No such structure was found in the crystal's own cell that the atoms could reach by moving directly, without colliding. A non-polar structure that leads to no such copy may still lie nearby. Each atom is taken straight to a nearby place of its kind in the reversed copy, so routes on which a group turns far, and most on which layers slide, aren't tried."]}}